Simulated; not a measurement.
{"formula": "ScN", "space_group": "Fm-3m", "property": "relaxed structure and ground state", "method": {"name": "B3LYP", "program": "dft", "in_general": "The crystal is relaxed with density functional theory in a plane-wave PAW code, using B3LYP, a hybrid functional that was fitted to molecules, with a fifth of exact exchange, with spin. DFT starts from a learned potential's guess (PET-MAD or PET-OMat) where that lies near the starting structure, and from the starting structure too where the guess goes far. A few collinear magnetic orders are tried wherever a moment survives, and the relaxation keeps the starting symmetry unless such an order lowers it. All this is at 0 K, for perfectly ordered crystals, without zero-point energy, spin–orbit coupling, a Hubbard U or long-range dispersion forces. Here r²SCAN relaxes each crystal first and searches its magnetic orders. B3LYP then relaxes it again on a coarser k-mesh, and its energy is corrected to the usual mesh by the change that r²SCAN shows between the two. In HSE06, where we tested it, that leaves an error of about 2 meV per atom in an insulator, and up to 20 in a metal. Where both functionals give a crystal no moments and a gap of over 0.15 eV, and r²SCAN shows that the coarser mesh displaces its structure, that is corrected in the same way."}, "values": {"volume_Å3_per_atom": 11.56, "density_g_per_cm3": 4.24, "formation_energy_eV_per_atom": -2.111, "band_gap_eV": 1.39, "least_direct_gap_eV": 2.42, "magnetic_order": "none"}, "structure": {"cell": {"a": 4.522}, "sites": [["Sc", "4a", 0, 0, 0], ["N", "4b", 0.5, 0.5, 0.5]], "relaxed_in": "B3LYP", "starting_structure": "a measured one from the Crystallography Open Database", "before_relaxation": {"space_group": "Fm-3m", "cell": {"a": 4.5}, "sites": [["Sc", "4a", 0, 0, 0], ["N", "4b", 0.5, 0.5, 0.5]]}}, "measured": ["Measured at an unlisted temperature: a = 4.500 Å (Schuster and Bauer, Journal of the Less-Common Metals 109, 345, 1985; COD 1539297). The relaxed volume is 1.5% larger."], "notes_on_the_results": {"notes": ["Relaxed ScN: space group Fm-3m, 2 atoms in the primitive cell, 11.56 Å³ per atom, 4.24 g/cm³", "Neighbours: Sc has 6 N at 2.26 Å and 12 Sc at 3.20 Å [ScN₆ octahedron]. N has 6 Sc at 2.26 Å.", "Formation energy: −2.111 eV per atom, from hcp Sc (space group P6_3/mmc, ferromagnetic in the lowest state that our search found in B3LYP, unlike the real metal) and N₂ molecules.", "Magnetism: no moments.", "r²SCAN had relaxed the crystal to 11.38 Å³ per atom.", "Band gap (B3LYP): 1.39 eV, indirect, from Γ to X. The least direct gap is 2.42 eV, at X. On this structure r²SCAN's gap is 0.36 eV, and its least direct gap is 1.32 eV."]}, "run_times": {"this_calculation": ["r²SCAN single point, 7 runs (2 atoms): from 2 s (7×7×7 k-mesh, spin-polarised) to 2 s (7×7×7 k-mesh) on 4 vCPUs (AMD EPYC), summing to 14 s.", "r²SCAN relaxation (2 atoms, 9×9×9 k-mesh, 4 steps): 2 s on 4 vCPUs (AMD EPYC).", "B3LYP relaxation (2 atoms, 7×7×7 k-mesh, 4 steps): 6 s on 16 vCPUs (AMD EPYC).", "r²SCAN single point with band energies, 2 runs (2 atoms, 10×10×10 k-mesh): 2 s (bands at 12 k-points) and 3 s (bands at 177 k-points) on 4 vCPUs (AMD EPYC).", "B3LYP single point (2 atoms, 9×9×9 k-mesh): 4 s on 16 vCPUs (AMD EPYC).", "B3LYP single point with band energies (2 atoms, 9×9×9 k-mesh, bands at 1 k-point): 9 s on 16 vCPUs (AMD EPYC).", "Together these used 6.5 vCPU-minutes."]}}